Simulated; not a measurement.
{"formula": "Ba3FeUS6", "space_group": "R-3c", "property": "Bader charges", "method": {"name": "r²SCAN+rVV10, with Bader's analysis of the density", "program": "our DFT code", "known_error": "In our tests on over 100 crystals, our DFT code's and VASP's mean charges of an element differed by 0.01 e in the median, and by about 0.3 e at most, in perchlorates, where our DFT code's match a calculation with all the electrons."}, "notes": ["A Bader charge is not an oxidation state: in a salt it's usually smaller, and in an alloy it also counts how the atoms share the space.", "Our own script averages the atoms' charges, and gives any maximum of the density on a bond between two like atoms of a non-metal or metalloid to those atoms.", "The values leave out spin–orbit coupling.", "The remaining notes are on the crystal's structure and ground state.", "A partly filled 5f shell has several states in r²SCAN, and a calculation can end in one that is up to 0.1 eV per atom above the lowest, with another gap and another ranking of the magnetic orders.", "The ground state's moments on uranium are the spins alone, without the orbital moments that spin–orbit coupling brings. The real moments on uranium, and their order, may be quite different, or they may vanish.", "r²SCAN puts the filled 5f levels of uranium too high and the empty ones too low, so the real gap may be much wider than r²SCAN's.", "r²SCAN+rVV10 can choose the wrong magnetic order, or give one to a crystal that really has none."], "caution": "The crystal's structure or ground state is in some doubt; see the notes after the results.", "structure": {"cell": {"a": 12.07, "c": 13.343}, "sites": [["Ba", "18e", 0.3788, 0, 0.25], ["Fe", "6b", 0, 0, 0], ["U", "6a", 0, 0, 0.25], ["S", "36f", 0.026, 0.1794, 0.3852]], "relaxed_in": "r²SCAN+rVV10", "starting_structure": "a calculated one from the Materials Project"}, "values": {"mean_charges_e": {"Ba": 1.48, "Fe": 1.13, "U": 2.02, "S": -1.26}, "mean_basin_volumes_Å3": {"Ba": 25.9, "Fe": 10.9, "U": 21.0, "S": 28.5}}, "ground_state": {"method": "r²SCAN+rVV10", "program": "our DFT code", "energy_above_hull_meV_per_atom": 0, "magnetic_order": "antiferromagnetic", "kind_of_order_is_decided_in_this_method": false}, "notes_on_the_results": {"notes": ["The remaining notes are on the crystal's structure and ground state.", "The magnetic order is undecided, since the lowest states are too close to rank with confidence.", "The gap depends on the order: in r²SCAN+rVV10 and on the same k-points, another state, with a net moment of 2.0 μB per formula unit, has a gap that is 0.09 eV narrower.", "In its magnetic order, a distortion shifts atoms by up to 0.03 Å, which is averaged out in the structure that is given.", "The ground state's band edges weren't searched for again with spin–orbit coupling, so its gap with that may be too wide."]}, "run_times": {"this_property": ["Our DFT code, r²SCAN+rVV10 single point with Bader charges (44 atoms, 45 k-points, spin-polarised): 4.5 min on 16 vCPUs (AMD EPYC)."]}}